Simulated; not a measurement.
{"formula": "Bi2OSe2", "space_group": "Cmc2_1", "property": "dielectric response", "method": {"name": "r²SCAN perturbation theory for the field, and r²SCAN+rVV10 finite displacements for the vibrations, at 0 K", "program": "dft", "known_error": "In our tests of r²SCAN on salts of Pb or Bi, without spin–orbit coupling, the static permittivity was typically 17% from the measured one and up to 68% (12 crystals), and the electronic permittivity was typically 26% too low where it was over 10 (6 crystals)."}, "notes": ["r²SCAN can greatly overstate the polar distortion of a salt of Pb or Bi, and the frequencies and the static permittivity may then be well off.", "The indices and the reflectance, at normal incidence, hold well below the gap and above the vibrations, and the polarisability is by Clausius and Mossotti's relation. A single permittivity is a mean over directions, and the single index and the reflectance follow from the mean electronic permittivity. The principal indices are listed lowest first, and the birefringence is their spread.", "Tensors have x along a and y in the plane of a and b, and a Born tensor is that of the atom at its site's listed position, with a row for each direction of the field. An element's sites are numbered in the structure's order.", "The listed frequencies are harmonic, at Γ and transverse, with each degenerate set given once. Stability away from Γ wasn't calculated.", "The static permittivity is for a cell that keeps its shape, so it leaves out any part from a piezoelectric strain.", "The remaining notes are on the crystal's structure and ground state.", "Without spin–orbit coupling, the gap in r²SCAN+rVV10 of a compound of Pb, Bi or Po can be far wider than the real one, as it is in PbTe and Bi₂Te₃.", "With spin–orbit coupling a gap in r²SCAN+rVV10 is usually too narrow, so it needn't be nearer the real one than the gap without."], "caution": "Some of these results are doubtful; see the notes after them.", "values": {"static_permittivity": 65.0, "electronic_permittivity": 12.2, "ionic_permittivity": 52.8, "refractive_index": 3.5, "principal_refractive_indices": [3.261, 3.479, 3.736], "birefringence": 0.475, "reflectance_below_the_gap": 0.308, "electronic_polarisability_Å3_per_formula_unit": 23.1, "static_permittivity_tensor": [[112, 0, 0], [0, 53.5, 0], [0, 0, 29.8]], "electronic_permittivity_tensor": [[14.0, 0, 0], [0, 12.1, 0], [0, 0, 10.6]], "born_charges_e": [{"site": "Bi1", "mean": 5.17, "tensor": [[6.46, 0, 0], [0, 4.96, -0.88], [0, -0.54, 4.1]]}, {"site": "Bi2", "mean": 5.61, "tensor": [[6.43, 0, 0], [0, 5.02, -0.77], [0, 1.03, 5.39]]}, {"site": "O", "mean": -4.02, "tensor": [[-5.17, 0, 0], [0, -2.98, 1.17], [0, 1.34, -3.9]]}, {"site": "Se1", "mean": -3.61, "tensor": [[-3.82, 0, 0], [0, -3.9, 1.46], [0, 1.72, -3.09]]}, {"site": "Se2", "mean": -3.16, "tensor": [[-3.9, 0, 0], [0, -3.1, 0.43], [0, 0.72, -2.49]]}], "infrared_active_frequencies_cm-1": [38, 40, 52, 71, 77, 82, 98, 100, 103, 110, 124, 134, 135, 140, 161, 162, 175, 254, 256, 289, 441, 464], "permittivity_that_each_adds": [0.01, 4.8, 9.86, 1.7, 20.4, 1.94, 0.03, 0.05, 0.02, 6.41, 3.09, 0.3, 0.0, 0.39, 0.07, 0.3, 0.01, 0.2, 0.33, 2.08, 0.63, 0.18], "other_optical_frequencies_cm-1": [33, 52, 101, 136, 305], "highest_polar_longitudinal_frequency_cm-1": 483}, "structure": {"cell": {"a": 3.993, "b": 15.716, "c": 7.801}, "sites": [["Bi", "4a", 0, 0.0568, 0], ["Bi", "4a", 0, 0.3316, 0.1551], ["O", "4a", 0, 0.1012, 0.7345], ["Se", "4a", 0, 0.2946, 0.5158], ["Se", "4a", 0, 0.4493, 0.8673]], "relaxed_in": "r²SCAN+rVV10", "starting_structure": "a calculated one from the Alexandria database"}, "ground_state": {"method": "r²SCAN+rVV10", "program": "dft", "energy_above_hull_meV_per_atom": 70, "magnetic_order": "none"}, "notes_on_the_results": {"notes": ["The least direct gap is only 1.41 eV in r²SCAN+rVV10, whose gaps are usually too narrow, and spin–orbit coupling is left out, so the electronic permittivity and the figures that follow from it may be far off.", "Of the 52.8 that the ions add to the mean permittivity, 20.4 comes from the vibration at 77 cm⁻¹ (kinetic energy 61% Se and 36% Bi), 9.86 from that at 52 cm⁻¹ (85% Bi and 14% Se) and 6.41 from that at 110 cm⁻¹ (62% Se and 34% Bi). The lowest vibration that adds 0.1 or more is at 40 cm⁻¹ (68% Bi and 27% Se), and adds 4.80. The polar vibrations' mean frequency, weighted by what each adds and taken over inverse squares, is 68 cm⁻¹.", "The lowest optical vibration's kinetic energy is 99% Bi, and the highest one's 97% O.", "Spin–orbit coupling more than halves the gap in r²SCAN+rVV10, so these values, which leave it out, may be far off.", "The remaining notes are on the crystal's structure and ground state.", "Another structure of this formula, one from the Materials Project in space group P4/nmm, lies 37 meV per atom below the crystal."]}, "run_times": {"this_property": ["r²SCAN+rVV10 finite-difference Γ-point phonons with their ground state (10 atoms, 120 k-points): 2.1 min on 16 vCPUs (AMD EPYC).", "r²SCAN DFPT permittivity and Born charges with their ground state (10 atoms, 120 k-points, 300-point k-mesh for the density and further k-points of its own for the field's response): 99 s on 16 vCPUs (AMD EPYC).", "Together these used 60 vCPU-minutes."]}}